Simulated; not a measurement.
{"formula": "CuMnVO4", "space_group": "Cmcm", "property": "phonon spectrum", "method": {"name": "harmonic phonons by finite displacements in r²SCAN+U", "program": "The DFT code for the forces and phonopy 4.13 for the interpolation, with our own scripts for the force constants and sums", "known_error": "In our tests of r²SCAN on magnetic insulators, mostly with a U, the highest optical frequency at Γ, without any longitudinal shift, was typically 1% from the measured one and at worst 35% (17 crystals), and the entropy, which lacks the spins' part, up to 22% too low (4)."}, "notes": ["The force constants are from frozen waves at 6 distinct wavevectors, on a superlattice that is at least 10 Å across.", "The LO–TO splitting is from Born charges and ε∞ found by perturbation theory with PBEsol+U, on the crystal as relaxed in PBEsol+U, with a U of 3.9 eV on Mn and 2.4 eV on V, so the longitudinal modes and the highest frequency are less sure than the rest.", "The optical frequencies at Γ are without the shift of the longitudinal modes.", "The sums over the modes are given whether or not the crystal survives to each temperature, and leave out anharmonicity, thermal expansion and the spins' part.", "An instability between the calculated wavevectors could be missed, as could a weak one to a uniform strain.", "The Debye temperature is that of a Debye spectrum with the same mean frequency, and can lie far from the usual one, which rests on the sound waves.", "The dispersion's lines are in the reciprocal axes of the conventional cell, and run from Γ up to the wave that doubles the primitive cell. A point with * is interpolated, which is least sure for the lowest branches, and can make a real mode imaginary. At ζ = 0 the longitudinal modes have their shift for that direction.", "Wavevectors q are in the reciprocal axes of the conventional cell. After ≡ comes the shortest equivalent one.", "The remaining notes are on the crystal's structure and ground state.", "r²SCAN binds monovalent Cu in oxides too weakly against divalent Cu and the metal, by about 0.1 eV for each Cu atom in our test against measurement. So it makes Cu₂O unstable against CuO and Cu, though the real one is stable.", "In our tests on oxides of divalent Mn or Ni, the gap in r²SCAN with a U was mostly too narrow, by up to 1.8 eV.", "r²SCAN+U can choose the wrong magnetic order, or give one to a crystal that really has none."], "structure": {"cell": {"a": 5.823, "b": 8.725, "c": 6.372}, "sites": [["Cu", "4c", 0, 0.3203, 0.25], ["Mn", "4a", 0, 0, 0], ["V", "4c", 0, 0.6394, 0.25], ["O", "8f", 0, 0.247, 0.5316], ["O", "8g", 0.2447, 0.5204, 0.25]], "relaxed_in": "r²SCAN+U (U = 1.7 eV on Mn and 1 eV on V)", "starting_structure": "a measured one from the Crystallography Open Database"}, "values": {"has_imaginary_modes": false, "highest_frequency_cm-1": 862, "optical_frequencies_at_gamma_cm-1": [40, 47, 67, 77, 86, 104, 147, 162, 163, 167, 186, 186, 195, 218, 226, 234, 236, 236, 252, 288, 330, 331, 352, 352, 356, 356, 364, 412, 412, 442, 455, 671, 687, 724, 733, 796, 807, 815, 827], "highest_longitudinal_frequency_at_gamma_cm-1": 860, "frequencies_at_zone_boundary_cm-1": {"q = (1, 0, 0) ≡ (0, 1, 0)": [36, 39, 70, 70, 71, 87, 92, 92, 140, 144, 144, 147, 169, 187, 189, 192, 216, 222, 231, 239, 252, 253, 283, 299, 326, 345, 347, 363, 373, 382, 408, 441, 441, 461, 676, 691, 750, 756, 809, 821, 821, 849], "q = (1, 0, 1/2) ≡ (0, 1, 1/2)": [39, 39, 66, 66, 100, 100, 128, 128, 149, 149, 175, 175, 178, 178, 198, 198, 200, 200, 237, 237, 243, 243, 297, 297, 325, 325, 353, 353, 363, 363, 392, 392, 481, 481, 683, 683, 743, 743, 818, 818, 837, 837], "q = (0, 0, 1/2)": [41, 41, 52, 52, 86, 86, 105, 105, 164, 164, 172, 172, 172, 172, 190, 190, 209, 209, 243, 243, 248, 248, 308, 308, 325, 325, 351, 351, 367, 367, 377, 377, 480, 480, 679, 679, 720, 720, 797, 797, 858, 858], "q = (1/2, 1/2, 1/2)": [45, 45, 61, 61, 109, 109, 143, 143, 146, 146, 170, 170, 189, 189, 193, 193, 225, 225, 239, 239, 250, 250, 309, 309, 323, 323, 348, 348, 351, 351, 384, 384, 479, 479, 695, 695, 732, 732, 800, 800, 848, 848], "q = (1/2, 1/2, 0)": [45, 46, 62, 69, 73, 81, 109, 111, 114, 134, 161, 162, 187, 195, 196, 197, 231, 232, 233, 239, 255, 261, 298, 324, 326, 331, 337, 354, 364, 374, 417, 422, 443, 459, 700, 713, 716, 758, 810, 813, 816, 839]}, "dispersion_cm-1": {"(ζ, 0, 0)": {"ζ = 0": [0, 0, 0, 47, 56, 67, 77, 86, 104, 147, 162, 163, 167, 186, 194, 195, 218, 234, 235, 236, 252, 286, 301, 330, 331, 352, 352, 356, 356, 364, 412, 412, 442, 455, 671, 724, 733, 796, 796, 807, 815, 827], "ζ = 1/2*": [46, 46, 60, 65, 66, 78, 107, 111, 128, 134, 155, 166, 174, 189, 214, 222, 225, 225, 233, 236, 242, 261, 315, 316, 329, 335, 337, 342, 363, 374, 410, 428, 446, 456, 703, 709, 716, 777, 808, 810, 818, 830], "ζ = 1": [36, 39, 70, 70, 71, 87, 92, 92, 140, 144, 144, 147, 169, 187, 189, 192, 216, 222, 231, 239, 252, 253, 283, 299, 326, 345, 347, 363, 373, 382, 408, 441, 441, 461, 676, 691, 750, 756, 809, 821, 821, 849]}, "(0, ζ, 0)": {"ζ = 0": [0, 0, 0, 40, 47, 67, 77, 92, 104, 147, 162, 163, 167, 186, 186, 195, 226, 233, 235, 236, 252, 266, 288, 330, 331, 352, 352, 356, 364, 365, 412, 412, 442, 474, 671, 687, 733, 739, 796, 807, 827, 858], "ζ = 1/2*": [32, 41, 50, 67, 68, 73, 78, 115, 119, 144, 144, 155, 170, 179, 180, 200, 212, 229, 236, 245, 246, 257, 285, 311, 341, 342, 343, 363, 372, 373, 409, 428, 440, 468, 672, 690, 743, 747, 802, 812, 825, 855], "ζ = 1": [36, 39, 70, 70, 71, 87, 92, 92, 140, 144, 144, 147, 169, 187, 189, 192, 216, 222, 231, 239, 252, 253, 283, 299, 326, 345, 347, 363, 373, 382, 408, 441, 441, 461, 676, 691, 750, 756, 809, 821, 821, 849]}, "(0, 0, ζ)": {"ζ = 0": [0, 0, 0, 40, 47, 67, 77, 86, 106, 147, 162, 165, 167, 186, 186, 195, 218, 226, 234, 235, 252, 253, 288, 330, 331, 352, 356, 356, 360, 364, 412, 416, 442, 455, 671, 687, 724, 733, 807, 815, 827, 860], "ζ = 1/4*": [32, 35, 45, 50, 56, 85, 95, 118, 124, 125, 164, 166, 172, 181, 195, 209, 210, 217, 220, 249, 251, 254, 288, 327, 336, 338, 343, 358, 366, 373, 386, 388, 466, 471, 674, 685, 721, 728, 801, 803, 843, 862], "ζ = 1/2": [41, 41, 52, 52, 86, 86, 105, 105, 164, 164, 172, 172, 172, 172, 190, 190, 209, 209, 243, 243, 248, 248, 308, 308, 325, 325, 351, 351, 367, 367, 377, 377, 480, 480, 679, 679, 720, 720, 797, 797, 858, 858]}}, "density_of_states": {"bin_width_cm-1": 50, "percent_of_modes": [5, 8, 10, 13, 14, 4, 11, 9, 2, 4, 0, 0, 0, 4, 5, 2, 8, 1]}, "mean_frequency_cm-1": 333, "mean_frequency_by_element_cm-1": {"Cu": 105, "Mn": 179, "V": 388, "O": 414}, "debye_temperature_of_the_mean_frequency_K": 638, "widest_gap_cm-1": 189, "branch_groups": [{"branches": 34, "range_cm-1": [0, 482], "kinetic_energy_percent": {"O": 53, "Cu": 18, "Mn": 18, "V": 12}}, {"branches": 8, "range_cm-1": [671, 862], "kinetic_energy_percent": {"O": 76, "V": 23}}], "zero_point_energy_meV_per_atom": 61.9, "vibrational_free_energy_meV_per_atom": {"50 K": 61, "100 K": 59, "200 K": 46, "298 K": 26, "600 K": -74, "1000 K": -261}, "vibrational_entropy_J_per_K_mol_atoms": {"50 K": 2.6, "100 K": 7.3, "200 K": 16.4, "298 K": 23.6, "600 K": 38.7, "1000 K": 50.9}, "isochoric_heat_capacity_J_per_K_mol_atoms": {"50 K": 4.3, "100 K": 9.8, "200 K": 16.3, "298 K": 19.6, "600 K": 23.2, "1000 K": 24.3}, "isochoric_specific_heat_at_298_K_J_per_g_K": 0.587, "mean_on_site_force_constant_N_per_m": {"Cu": 82, "Mn": 120, "V": 673, "O": 210}, "rms_displacement_along_one_axis_at_298_K_Å": {"Cu": 0.181, "Mn": 0.086, "V": 0.073, "O": 0.095}, "rms_displacement_along_one_axis_at_0_K_Å": {"Cu": 0.064, "Mn": 0.045, "V": 0.039, "O": 0.06}, "rms_displacement_by_axis_at_298_K_Å": {"Cu": {"a": 0.249, "b": 0.165, "c": 0.092}, "Mn": {"a": 0.088, "b": 0.089, "c": 0.08}, "V": {"a": 0.073, "b": 0.073, "c": 0.072}, "O": {"a": 0.099, "b": 0.099, "c": 0.088}}}, "ground_state": {"method": "r²SCAN+U", "program": "dft", "energy_above_hull_meV_per_atom": 25, "magnetic_order": "antiferromagnetic"}, "notes_on_the_results": {"notes": ["The zone's boundary is listed only where a wave doubles the cell. The softest mode there has 97% of its kinetic energy on Cu, and moves the atoms mostly along a. Cu moves furthest.", "The forces are those of its calculated antiferromagnetic order at 0 K."]}, "run_times": {"this_property": ["r²SCAN+U single point, 64 runs (spin-polarised): from 27 s (28 atoms, 96 k-points) to 4.3 min (56 atoms, 48 k-points) on 16 vCPUs (AMD EPYC), summing to 2.5 h.", "PBEsol+U single point (28 atoms, 36 k-points, spin-polarised): 28 s on 4 vCPUs (AMD EPYC).", "PBEsol+U single point (28 atoms, 120 k-points, spin-polarised): 14 s on 16 vCPUs (AMD EPYC).", "PBEsol+U relaxation (28 atoms, 36 k-points, spin-polarised, 7 steps): 23 s on 16 vCPUs (AMD EPYC).", "PBEsol+U single point with band energies, 4 runs (28 atoms, 120 k-points, spin-polarised): from 22 s (bands at 25 k-points) to 31 s (bands at 72 k-points) on 16 vCPUs (AMD EPYC), summing to 99 s.", "PBEsol+U DFPT permittivity and Born charges with their ground state (28 atoms, 72 k-points, 288-point k-mesh for the field's response in a reduced basis, spin-polarised): 15 min on 16 vCPUs (AMD EPYC).", "phonopy, phonon spectrum and thermal properties from given force constants (14 atoms): 4 s on 4 vCPUs (AMD EPYC).", "phonopy, phonon density of states from given force constants (14 atoms): 3 s on 4 vCPUs (AMD EPYC).", "phonopy, phonon dispersion from given force constants (14 atoms): 2 s on 4 vCPUs (AMD EPYC).", "Together these used 45 vCPU-hours."]}}